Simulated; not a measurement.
{"formula": "RbErGeBr6", "space_group": "P312", "property": "relaxed structure and formation energy", "method": {"name": "r²SCAN+rVV10", "program": "our DFT code"}, "notes": ["A learned potential took the relaxation's first steps, and DFT finished it. No distortion of lower symmetry was looked for, except any that an order of spins or orbitals brings, so the crystal may be unstable against one.", "The hull is built from a list of measured and predicted phases of these elements, in the same method. Most of those were relaxed by a learned potential and then loosely by DFT, which in a few left the potential's cell as it was.", "Our list of phases has no other structure of this formula, so none was compared.", "Er is calculated as trivalent, with its 4f electrons held in the core, so their moment and levels are left out. Its PAW file is pslibrary's, regenerated with an added f projector that was set by agreement with VASP.", "Holding 4f in the core leaves false steps in formation energy from one lanthanide to the next. The energy above the hull mostly cancels these steps. A frozen 4f shell overstates the lanthanides' contraction. In our r²SCAN tests against measured cells, insulators' volumes were typically 2% too large with Pr or Nd and 1 to 2% too small with Dy to Tm, against 0.5% too large with Y, La or Lu.", "The gap in r²SCAN+rVV10 is usually too narrow, but the 4f levels that are left out, above all Pr's and Tb's, can really lie inside a wide gap, and make the real one narrower still."], "values": {"formation_energy_eV_per_atom": -1.579, "energy_above_hull_meV_per_atom": 27, "band_gap_eV": 3.8, "gap_is_direct": true, "least_direct_gap_eV": 3.8, "density_g_per_cm3": 4.12, "volume_Å3_per_atom": 36.07, "magnetic_order_without_4f_moments": "none", "dimensions_of_bonding": 3, "is_polar": false, "nearest_neighbours_Å": {"Er–Br": 2.76, "Ge–Br": 2.8, "Rb–Br": 3.36}, "neighbours": {"Rb": "6 Br at 3.36 Å [RbBr₆ octahedron]", "Er": "6 Br at 2.76 Å [ErBr₆ octahedron, angles 84 to 98°]", "Ge": "6 Br at 2.80 Å [GeBr₆ octahedron, angles 82 to 98°]", "Br": "1 Er at 2.76 Å, 1 Ge at 2.80 Å and 1 Rb at 3.36 Å"}, "lowest_mixture_of_other_formulas": [{"formula": "RbGeBr3", "space_group": "P2_12_12_1", "share_of_atoms": 0.556, "formation_energy_eV_per_atom": -1.19, "structure_is_by_analogy": true}, {"formula": "ErBr3", "space_group": "C2/m", "share_of_atoms": 0.444, "formation_energy_eV_per_atom": -2.126, "structure_is_by_analogy": true}], "energy_above_that_mixture_meV_per_atom": 27}, "structure": {"cell": {"a": 7.218, "c": 7.196}, "sites": [["Rb", "1a", 0, 0, 0], ["Er", "1d", "1/3", "2/3", 0.5], ["Ge", "1f", "2/3", "1/3", 0.5], ["Br", "6l", 0.0035, 0.3768, 0.2767]], "relaxed_in": "r²SCAN+rVV10", "before_relaxation": {"source": "a calculated one from the Alexandria database", "space_group": "P312", "cell": {"a": 7.318, "c": 7.648}, "sites": [["Rb", "1a", 0, 0, 0], ["Er", "1d", "1/3", "2/3", 0.5], ["Ge", "1f", "2/3", "1/3", 0.5], ["Br", "6l", 0.0045, 0.3758, 0.2893]]}}, "notes_on_the_results": {"notes": ["Through its 6 Br, Er shares edges with 3 Ge. Through its 6 Br, Ge shares edges with 3 Er. That count leaves out Rb.", "The formation energy is relative to bcc Rb, hcp Er (taken without spin, though weak 5d moments would lower that metal by about 20 meV per atom in r²SCAN with 4f frozen), diamond Ge and solid Br₂.", "The RbGeBr₃ in the mixture lies 4 meV per atom below a measured form, which is in space group Pna2_1 (COD 1541040).", "No moments survive from a start with parallel spins.", "The band gap is direct, at a point near k = (0.67, −0.33, 0.25). Here k is in the reciprocal axes of the conventional cell."], "on_the_method": {"known_error": "On compounds with a large volume per atom in our tests, it missed measured formation enthalpies by 0.06 eV per atom and volumes by 1.7% on average. Its competing phases and elements may have used any of our builds. Put on one zero, their energies agreed within 0.13 meV per atom in nine of ten, but about one magnetic run in fifty ended in another state."}}, "run_times": {"relaxation_and_ground_state": ["The learned potential PET-OMat, first guess at the structure, which DFT may not use (9 atoms): 6 s on 4 vCPUs (AMD EPYC).", "Our DFT code, r²SCAN+rVV10 single point (9 atoms, 48 k-points, spin-polarised): 18 s on 4 vCPUs (Intel Xeon).", "Our DFT code, r²SCAN+rVV10 relaxation (9 atoms, 48 k-points, 8 steps): 40 s on 4 vCPUs (Intel Xeon).", "Our DFT code, r²SCAN+rVV10 relaxation (9 atoms, 150 k-points, 2 steps): 9 s on 16 vCPUs (Intel Xeon).", "Our DFT code, r²SCAN+rVV10 single point with band energies, 3 runs (9 atoms, 4×4×4 k-mesh): from 17 s (bands at 14 k-points) to 32 s (bands at 35 k-points) on 4 vCPUs (Intel Xeon), summing to 75 s.", "Together these used 12 vCPU-minutes."]}}